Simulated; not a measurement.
{"formula": "C19H13BF2N2O2", "space_group": "Cc", "property": "electric field gradients and quadrupole couplings", "method": {"name": "r²SCAN+rVV10", "program": "dft", "known_error": "In our tests on 74 crystals, 83 quadrupole couplings of various elements lay typically 10% from the measured ones, and within 25% four times in five, though small ones can be far off."}, "notes": ["The gradients are for atoms at rest. Vzz is the tensor's principal value of largest size. A coupling is the size of eQVzz/h, for the isotope's tabulated quadrupole moment Q (Stone, IAEA, INDC(NDS)-0833, 2021). A site's number counts its element's sites in the structure's order.", "Our tests had no ²H, and no ¹⁴N in a molecule. Where water or a CH₃, NH₃ or NH₄ group turns, a measured coupling is an average, and can be far smaller."], "caution": "Some of these results are doubtful; see the notes after them.", "values": {"sites": {"C1": {"Vzz_1e21_V_per_m2": 2.84, "asymmetry": 0.21}, "C2": {"Vzz_1e21_V_per_m2": 3.29, "asymmetry": 0.07}, "C3": {"Vzz_1e21_V_per_m2": -2.84, "asymmetry": 0.06}, "C4": {"Vzz_1e21_V_per_m2": 2.11, "asymmetry": 0.5}, "C5": {"Vzz_1e21_V_per_m2": 1.63, "asymmetry": 0.24}, "C6": {"Vzz_1e21_V_per_m2": 1.45, "asymmetry": 0.62}, "C7": {"Vzz_1e21_V_per_m2": 2.4, "asymmetry": 0.27}, "C8": {"Vzz_1e21_V_per_m2": -3.5, "asymmetry": 0.73}, "C9": {"Vzz_1e21_V_per_m2": -3.63, "asymmetry": 0.28}, "C10": {"Vzz_1e21_V_per_m2": -2.57, "asymmetry": 0.6}, "C11": {"Vzz_1e21_V_per_m2": -0.57, "asymmetry": 0.65}, "C12": {"Vzz_1e21_V_per_m2": 1.88, "asymmetry": 0.22}, "C13": {"Vzz_1e21_V_per_m2": -1.69, "asymmetry": 0.73}, "C14": {"Vzz_1e21_V_per_m2": -3.72, "asymmetry": 0.8}, "C15": {"Vzz_1e21_V_per_m2": 3.5, "asymmetry": 0.19}, "C16": {"Vzz_1e21_V_per_m2": 2.54, "asymmetry": 0.31}, "C17": {"Vzz_1e21_V_per_m2": 0.75, "asymmetry": 0.37}, "C18": {"Vzz_1e21_V_per_m2": -2.01, "asymmetry": 0.82}, "C19": {"Vzz_1e21_V_per_m2": 2.67, "asymmetry": 0.27}, "H1": {"Vzz_1e21_V_per_m2": 2.84, "asymmetry": 0.09, "isotope": "2H", "quadrupole_coupling_size_MHz": 0.197, "highest_NQR_line_MHz": 0.152}, "H2": {"Vzz_1e21_V_per_m2": 2.91, "asymmetry": 0.06, "isotope": "2H", "quadrupole_coupling_size_MHz": 0.201, "highest_NQR_line_MHz": 0.154}, "H3": {"Vzz_1e21_V_per_m2": 2.93, "asymmetry": 0.06, "isotope": "2H", "quadrupole_coupling_size_MHz": 0.203, "highest_NQR_line_MHz": 0.155}, "H4": {"Vzz_1e21_V_per_m2": 3.0, "asymmetry": 0.06, "isotope": "2H", "quadrupole_coupling_size_MHz": 0.207, "highest_NQR_line_MHz": 0.159}, "H5": {"Vzz_1e21_V_per_m2": 2.84, "asymmetry": 0.07, "isotope": "2H", "quadrupole_coupling_size_MHz": 0.196, "highest_NQR_line_MHz": 0.15}, "H6": {"Vzz_1e21_V_per_m2": 3.03, "asymmetry": 0.06, "isotope": "2H", "quadrupole_coupling_size_MHz": 0.21, "highest_NQR_line_MHz": 0.16}, "H7": {"Vzz_1e21_V_per_m2": 2.78, "asymmetry": 0.03, "isotope": "2H", "quadrupole_coupling_size_MHz": 0.192, "highest_NQR_line_MHz": 0.146}, "H8": {"Vzz_1e21_V_per_m2": 2.8, "asymmetry": 0.04, "isotope": "2H", "quadrupole_coupling_size_MHz": 0.194, "highest_NQR_line_MHz": 0.147}, "H9": {"Vzz_1e21_V_per_m2": 2.6, "asymmetry": 0.06, "isotope": "2H", "quadrupole_coupling_size_MHz": 0.18, "highest_NQR_line_MHz": 0.138}, "H10": {"Vzz_1e21_V_per_m2": 2.78, "asymmetry": 0.04, "isotope": "2H", "quadrupole_coupling_size_MHz": 0.192, "highest_NQR_line_MHz": 0.146}, "H11": {"Vzz_1e21_V_per_m2": 2.92, "asymmetry": 0.06, "isotope": "2H", "quadrupole_coupling_size_MHz": 0.202, "highest_NQR_line_MHz": 0.154}, "H12": {"Vzz_1e21_V_per_m2": 2.85, "asymmetry": 0.07, "isotope": "2H", "quadrupole_coupling_size_MHz": 0.197, "highest_NQR_line_MHz": 0.151}, "H13": {"Vzz_1e21_V_per_m2": 2.85, "asymmetry": 0.06, "isotope": "2H", "quadrupole_coupling_size_MHz": 0.197, "highest_NQR_line_MHz": 0.151}, "B": {"Vzz_1e21_V_per_m2": -0.29, "asymmetry": 0.71, "Vzz_axis": "at 78° to its shortest bond (to F)", "isotope": "11B", "quadrupole_coupling_size_MHz": 0.282, "highest_NQR_line_MHz": 0.152}, "O1": {"Vzz_1e21_V_per_m2": 13.6, "asymmetry": 0.26, "isotope": "17O", "quadrupole_coupling_size_MHz": 8.4, "highest_NQR_line_MHz": 2.49}, "O2": {"Vzz_1e21_V_per_m2": 16.7, "asymmetry": 0.99, "isotope": "17O", "quadrupole_coupling_size_MHz": 10.4, "highest_NQR_line_MHz": 2.75}, "N1": {"Vzz_1e21_V_per_m2": 3.72, "asymmetry": 0.35, "isotope": "14N", "quadrupole_coupling_size_MHz": 1.84, "highest_NQR_line_MHz": 1.54}, "N2": {"Vzz_1e21_V_per_m2": -5.83, "asymmetry": 0.27, "isotope": "14N", "quadrupole_coupling_size_MHz": 2.88, "highest_NQR_line_MHz": 2.36}, "F1": {"Vzz_1e21_V_per_m2": 14.5, "asymmetry": 0.01}, "F2": {"Vzz_1e21_V_per_m2": 14.5, "asymmetry": 0.08}}}, "structure": {"cell": {"a": 12.396, "b": 16.117, "c": 7.674, "beta": 99.44}, "sites": [["C", "4a", 0, 0.0029, 0], ["C", "4a", 0.0111, 0.1443, 0.4676], ["C", "4a", 0.0113, 0.4891, 0.8647], ["C", "4a", 0.0222, 0.3806, 0.254], ["C", "4a", 0.0772, 0.4571, 0.2871], ["C", "4a", 0.1031, 0.0118, 0.9498], ["C", "4a", 0.113, 0.1377, 0.4168], ["C", "4a", 0.1477, 0.0924, 0.9178], ["C", "4a", 0.1607, 0.0599, 0.4135], ["C", "4a", 0.1737, 0.3304, 0.6531], ["C", "4a", 0.2574, 0.0947, 0.9026], ["C", "4a", 0.2621, 0.3378, 0.5617], ["C", "4a", 0.2868, 0.2274, 0.7422], ["C", "4a", 0.3204, 0.0159, 0.9493], ["C", "4a", 0.3202, 0.1509, 0.82], ["C", "4a", 0.3339, 0.2735, 0.6183], ["C", "4a", 0.3458, 0.4156, 0.0749], ["C", "4a", 0.4221, 0.1104, 0.8102], ["C", "4a", 0.4536, 0.4254, 0.0129], ["H", "4a", 0.0229, 0.4254, 0.9064], ["H", "4a", 0.0532, 0.3264, 0.1968], ["H", "4a", 0.1019, 0.3688, 0.6466], ["H", "4a", 0.1565, 0.4725, 0.2558], ["H", "4a", 0.1576, 0.1918, 0.3842], ["H", "4a", 0.2704, 0.384, 0.4632], ["H", "4a", 0.2802, 0.4022, 0.9645], ["H", "4a", 0.3245, 0.4722, 0.1398], ["H", "4a", 0.3385, 0.0044, 0.0915], ["H", "4a", 0.3477, 0.3638, 0.167], ["H", "4a", 0.4082, 0.2581, 0.5693], ["H", "4a", 0.4582, 0.4415, 0.5325], ["H", "4a", 0.476, 0.2946, 0.9774], ["B", "4a", 0.1164, 0.2428, 0.9024], ["O", "4a", 0.08, 0.1548, 0.8939], ["O", "4a", 0.263, 0.055, 0.3688], ["N", "4a", 0.188, 0.2641, 0.7612], ["N", "4a", 0.4184, 0.0309, 0.8781], ["F", "4a", 0.0219, 0.2901, 0.8694], ["F", "4a", 0.1751, 0.258, 0.0698]], "relaxed_in": "r²SCAN+rVV10", "starting_structure": "a measured one from the Crystallography Open Database"}, "ground_state": {"method": "r²SCAN+rVV10", "program": "dft", "energy_above_hull_meV_per_atom": 242, "magnetic_order": "none"}, "notes_on_the_results": {"notes": ["By Löwdin's projections, B's p orbital along the axis of Vzz holds 0.61 electrons, and the two across it 0.52 each on average. These counts move charge from anions to cations, so they compare only between sites with like neighbours, and to about 0.03 electron. In our tests an imbalance of under 0.2 electron followed the gradient poorly.", "Where the asymmetry is near 1, Vzz's sign and axis say little.", "The remaining notes are on the crystal's structure and ground state.", "In our tests on crystals of molecules, so narrow a gap in r²SCAN+rVV10 was typically 25 to 40% narrower than HSE06's, which may itself be too narrow."]}, "run_times": {"this_property": ["r²SCAN+rVV10 single point with electric field gradients (78 atoms, 54 k-points): 36 s on 16 vCPUs (Intel Xeon).", "r²SCAN+rVV10 single point (78 atoms, 54 k-points): 48 s on 16 vCPUs (Intel Xeon).", "Together these used 22 vCPU-minutes."]}}